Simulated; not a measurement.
{"formula": "SrZr(AsO4)2", "space_group": "P-3m1", "property": "band gap under pressure", "method": {"name": "r²SCAN, from cells of slightly less and more volume with the shape and atoms relaxed, at 0 K", "program": "dft", "known_error": "In our tests of r²SCAN on nine mostly stiff crystals without moments, the gap's dE/d ln V was on average 1.0 eV from the measured one and its dE/dP 7 meV per GPa, though a soft crystal's error per GPa can be many times that."}, "notes": ["The remaining notes are on the crystal's structure and ground state.", "The gap in r²SCAN is typically 20 to 30% too narrow, by our tests."], "structure": {"cell": {"a": 5.471, "c": 7.047}, "sites": [["Sr", "1a", 0, 0, 0], ["Zr", "1b", 0, 0, 0.5], ["As", "2d", "1/3", "2/3", 0.225], ["O", "2d", "1/3", "2/3", 0.9912], ["O", "6i", 0.1668, 0.8332, 0.3112]], "relaxed_in": "r²SCAN", "starting_structure": "a calculated one from the Alexandria database"}, "values": {"gap_slope_with_pressure_meV_per_GPa": 45.6, "gap_slope_with_log_volume_eV": -3.23, "least_direct_gap_slope_with_log_volume_eV": -2.7, "hydrostatic_bulk_modulus_GPa": 70.8}, "ground_state": {"method": "r²SCAN", "program": "dft", "energy_above_hull_meV_per_atom": 46, "band_gap_eV": 4.2, "magnetic_order": "none"}, "notes_on_the_results": {"notes": ["With 2% less and more volume (steps of 0.02 in ln V), and the shape and atoms relaxed, the pressure changes by +1.51 and −1.32 GPa, which is a bulk modulus of 70.8 GPa. Each 1% of volume changes a by 0.22% and c by 0.56%.", "The r²SCAN gap changes by +67 meV when squeezed and by −62 meV when stretched, so dE/d ln V is −3.23 eV and dE/dP is 45.6 meV per GPa.", "The least direct gap changes by +56 meV when squeezed and by −52 meV when stretched, so its dE/d ln V is −2.70 eV and its dE/dP is 38.2 meV per GPa.", "The remaining notes are on the crystal's structure and ground state.", "The crystal's relaxation began in space group P-3 with 12 atoms in the primitive cell, and ended within 0.03 Å of the higher symmetry of space group P-3m1."]}, "run_times": {"this_property": ["r²SCAN relaxation in a fixed cell, 5 runs (12 atoms, 294 k-points): from 6 s to 16 s (both of those: 4 steps) on 16 vCPUs, summing to 46 s.", "r²SCAN single point with band energies, 3 runs (12 atoms, 72 k-points): from 7 s (bands at 40 k-points) to 9 s (bands at 57 k-points) on 4 vCPUs (AMD EPYC), summing to 23 s.", "Together these used 14 vCPU-minutes."]}}